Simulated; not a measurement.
{"formula": "LuOs2Si2", "space_group": "I4/mmm", "property": "Mössbauer parameters", "of": {"nucleus": "189Os"}, "method": {"name": "r²SCAN", "program": "dft", "known_error": "These runs use's own PAW data, which differ from the ground state's."}, "notes": ["The parameters are for atoms at rest. Velocities are for the γ ray of 36.2 keV. The coupling is eQVzz, for the ground level's tabulated quadrupole moment Q of +860 mb (Stone, IAEA, INDC(NDS)-0833, 2021).", "The isomer shift is against a source of ¹⁸⁹Ir, from the density at the nucleus by a straight line that is fitted to the measured shifts of 5 sites. So few sites, none of them in an alloy, make the known error itself unsure, and three of them are complex ions, which we calculated in salts of our own choice. We haven't compared this nucleus's calculated couplings with measured ones.", "Spin–orbit coupling is left out, which can move the gradients at and beside Lu and Os. In our tests it moved some heavy elements' by next to nothing, and Bi's in Bi₂Se₃ by over half."], "values": {"sites": {"Os": {"isomer_shift_mm_per_s": 0.18, "quadrupole_coupling_mm_per_s": 12.83, "Vzz_1e21_V_per_m2": 18.0, "asymmetry": 0, "Vzz_axis": "along c"}}}, "structure": {"cell": {"a": 4.141, "c": 9.49}, "sites": [["Lu", "2a", 0, 0, 0], ["Os", "4d", 0, 0.5, 0.25], ["Si", "4e", 0, 0, 0.3725]], "relaxed_in": "r²SCAN", "starting_structure": "a calculated one from the Materials Project"}, "ground_state": {"method": "r²SCAN", "program": "dft", "energy_above_hull_meV_per_atom": 0, "magnetic_order": "none"}, "notes_on_the_results": {"notes": ["By Löwdin's projections in the DFT code, Os's d orbitals hold 7.28 electrons, and dxy + dx²−y² − (dxz + dyz)/2 − dz² is −0.18, with z along the axis of Vzz. These counts move charge from anions to cations, so they compare only between sites with like neighbours, and to about 0.03 electron. A positive imbalance makes Vzz more positive, but uneven p orbitals, which aren't counted, often outweigh it."]}, "run_times": {"this_property": ["r²SCAN single point with electric field gradients (5 atoms, 4,800 k-points): 25 s on 4 vCPUs (Intel Xeon).", "r²SCAN single point with electric field gradients on a coarser k-mesh as a check (5 atoms, 2,304 k-points): 34 s on 4 vCPUs (Intel Xeon).", "r²SCAN single point (5 atoms, 1,152 k-points): 13 s on 4 vCPUs (AMD EPYC).", "Together these used 4.8 vCPU-minutes."]}}